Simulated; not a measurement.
{"formula": "Cs2BaThSe4", "space_group": "P2/m", "property": "refractive index and optical absorption", "method": {"name": "r²SCAN+rVV10 by independent particles, moved to HSE06's gap, without excitons, local fields, phonons or spin–orbit coupling", "program": "dft", "known_error": "In our tests on 54 crystals with direct gaps over 1.2 eV, it missed the refractive index measured below the gap by 3% on average, while Abbe numbers were about a quarter too high, and absorption near the edge was often only half the measured."}, "notes": ["The onsets share the error of HSE06's gap. In our tests on 150 semiconductors to which it gave 1 to 4 eV, HSE06 missed the measured gap by 0.3 eV on average, and was up to about 1 eV too narrow in ionic ones.", "The remaining notes are on the crystal's structure and ground state.", "The gap in r²SCAN+rVV10 is typically 20 to 30% too narrow, by our tests."], "caution": "Some of these results are doubtful; see the notes after them.", "structure": {"cell": {"a": 7.989, "b": 4.507, "c": 8.693, "beta": 107.25}, "sites": [["Cs", "1a", 0, 0, 0], ["Cs", "1e", 0.5, 0.5, 0], ["Ba", "1f", 0, 0.5, 0.5], ["Th", "1g", 0.5, 0, 0.5], ["Se", "2m", 0.2664, 0, 0.6974], ["Se", "2n", 0.2937, 0.5, 0.3081]], "relaxed_in": "r²SCAN+rVV10", "starting_structure": "a calculated one from the Alexandria database"}, "values": {"refractive_index_at_long_wavelengths": 2.19, "electronic_permittivity": 4.8, "refractive_index_at_589_nm": 2.33, "refractive_index_at_589_nm_by_polarisation": {"at 38° from c": 2.25, "along b": 2.35, "at 21° from a": 2.38}, "birefringence_at_long_wavelengths": 0.097, "birefringence_at_589_nm": 0.13, "abbe_number": null, "onset_of_direct_absorption_at_1_per_μm_eV": 3.19, "onset_above_band_gap_eV": 0.58, "onset_of_direct_absorption_at_10_per_μm_eV": 3.44, "direct_absorption_at_589_nm_per_μm": 0, "efficiency_of_an_ideal_solar_cell_0.5_μm_thick_by_direct_absorption_percent": 3.7}, "ground_state": {"method": "r²SCAN+rVV10", "program": "dft", "energy_above_hull_meV_per_atom": 0, "magnetic_order": "none"}, "notes_on_the_results": {"notes": ["Every transition is moved up by 0.44 eV, which makes the least direct gap 2.62 eV, as in HSE06. That is also its band gap, to within 0.02 eV.", "The transition across r²SCAN+rVV10's least direct gap, at Γ, is weak: its Kane energy 2|p|²/m is 0.05 eV, as a mean over polarisations. The first transition at that point whose mean Kane energy is 1 eV or more lies 0.77 eV higher.", "Direct absorption that is under 1 per μm, but can still matter in a thick piece, begins at the least direct gap of 2.62 eV.", "Some polarisation reaches 1 per μm at 2.89 eV, and at 3.33 eV all of them do, a spread of 0.44 eV. The first polarisation lies at 52° from a and the last along b, 90° apart. In between, the strongest absorption falls back to 1.1 per μm, at 3.16 eV.", "Up to 10 eV, the mean ε₂, smoothed by 0.1 eV, has peaks of 5.9 at 4.6 eV and 6.3 at 7.3 eV.", "The mean index rises by 0.1237 from 656 to 486 nm, for an Abbe number of 10.7, which doesn't count, since the crystal absorbs at or near those wavelengths.", "Sunlight (AM1.5G) offers 4.9 mA/cm² above the band gap of 2.61 eV, of which a film 500 nm thick on a mirror, with no reflection at its front, absorbs 1.8. With only the radiative loss of a perfect absorber with that gap, a film's efficiency would be 3.7%.", "Spin–orbit coupling, which is left out, narrows the least direct gap by 0.07 eV, and may move the onsets by as much."]}, "run_times": {"this_property": ["HSE06 single point with band energies (8 atoms, 45 k-points, bands at 8 k-points): 14 s on 16 vCPUs (AMD EPYC).", "r²SCAN+rVV10 single point with independent-particle optics (8 atoms, 54 k-points, 120 bands, k·p interpolation between the k-points): 49 s on 4 vCPUs (AMD EPYC).", "r²SCAN+rVV10 single point with independent-particle optics (8 atoms, 54 k-points, 1 k-point for the optics, 35 empty bands): 25 s on 4 vCPUs (AMD EPYC).", "Together these used 8.7 vCPU-minutes."]}}